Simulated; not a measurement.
{"formula": "Ag6Zn5Ga", "space_group": "Cmmm", "property": "electric field gradients and quadrupole couplings", "method": {"name": "r²SCAN", "program": "dft", "known_error": "In our tests on 74 crystals, 83 quadrupole couplings of various elements lay typically 10% from the measured ones, and within 25% four times in five, though small ones can be far off."}, "notes": ["The gradients are for atoms at rest. Vzz is the tensor's principal value of largest size. A coupling is the size of eQVzz/h, for the isotope's tabulated quadrupole moment Q (Stone, IAEA, INDC(NDS)-0833, 2021). A site's number counts its element's sites in the structure's order."], "caution": "Some of these results are doubtful; see the notes after them.", "values": {"sites": {"Ag1": {"Vzz_1e21_V_per_m2": null}, "Ag2": {"Vzz_1e21_V_per_m2": 0.67, "asymmetry": 0.36}, "Zn1": {"Vzz_1e21_V_per_m2": 1.23, "asymmetry": 0.27, "isotope": "67Zn", "quadrupole_coupling_size_MHz": 3.64, "highest_NQR_line_MHz": 1.08}, "Zn2": {"Vzz_1e21_V_per_m2": -0.11, "asymmetry": 0.05, "isotope": "67Zn", "quadrupole_coupling_size_MHz": 0.322, "highest_NQR_line_MHz": 0.096}, "Zn3": {"Vzz_1e21_V_per_m2": -0.68, "asymmetry": 0.04, "isotope": "67Zn", "quadrupole_coupling_size_MHz": 2.01, "highest_NQR_line_MHz": 0.602}, "Ga": {"Vzz_1e21_V_per_m2": 0.42, "asymmetry": 0.59, "Vzz_axis": "along c", "isotope": "69Ga", "quadrupole_coupling_size_MHz": 1.72, "highest_NQR_line_MHz": 0.91}}}, "structure": {"cell": {"a": 4.417, "b": 13.252, "c": 6.419}, "sites": [["Ag", "4k", 0, 0, 0.2473], ["Ag", "8n", 0, 0.3322, 0.2478], ["Zn", "2b", 0.5, 0, 0], ["Zn", "4i", 0, 0.1662, 0], ["Zn", "4j", 0, 0.1677, 0.5], ["Ga", "2c", 0.5, 0, 0.5]], "relaxed_in": "r²SCAN", "starting_structure": "a calculated one from the Alexandria database"}, "ground_state": {"method": "r²SCAN", "program": "dft", "energy_above_hull_meV_per_atom": 34, "magnetic_order": "none"}, "notes_on_the_results": {"notes": ["In 10²¹ V/m², Vzz comes out as −0.4 (asymmetry 0.93) at Ag1. That isn't given as a value, since it changes much with the k-points.", "At Ga, a coarser mesh of k-points changes the gradient by 20%.", "By Löwdin's projections, Ga's p orbital along the axis of Vzz holds 1.04 electrons, and the two across it 1.08 each on average. These counts move charge from anions to cations, so they compare only between sites with like neighbours, and to about 0.03 electron. In our tests an imbalance of under 0.2 electron followed the gradient poorly.", "At Ag2, Zn1, Zn2 and Zn3, a coarser mesh of k-points may change the gradient by up to a quarter, or by 0.04 × 10²¹ V/m² where it is small.", "Where the asymmetry is near 1, Vzz's sign and axis say little.", "The remaining notes are on the crystal's structure and ground state.", "The crystal's relaxation moved far from the starting structure."]}, "run_times": {"this_property": ["r²SCAN single point with electric field gradients, 2 runs (12 atoms): 11 s (480 k-points) and 20 s (1,050 k-points) on 16 vCPUs (AMD EPYC).", "r²SCAN single point (12 atoms, 480 k-points): 18 s on 16 vCPUs (AMD EPYC).", "Together these used 13 vCPU-minutes."]}}